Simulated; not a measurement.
{"title": "Dissociative adsorption, on bare Ti(0001): MoO₂Cl₂ dissociates at its bond to Cl", "sort": "dissociative adsorption", "process": "Steps of this sort occur in chemical vapour and atomic layer deposition. These molecules and this surface are one of many combinations that were calculated for comparison, and need not be a working process.", "equation": "MoO₂Cl₂ → MoO₂Cl* + Cl*", "notation": "A star marks what is bound to the surface.", "surface": "bare Ti(0001)", "molecules": ["MoO₂Cl₂, dichlorodioxomolybdenum"], "series": [{"series": "on several surfaces: MoO₂Cl₂ dissociates at its bond to Cl", "what_changes": "the surface", "here": "bare Ti(0001)"}, {"series": "on bare Ti(0001): a precursor of Mo dissociates at its bond to Cl", "what_changes": "the rest of the precursor", "here": "MoO₂Cl₂"}], "method": {"slab": "The slab was cut from the bulk crystal, with 4 atomic layers. The lowest 2 are held at the bulk's places. The cell has r²SCAN+rVV10's own lattice constants. For this record DFT relaxed all but the 32 held atoms of the slab's 64 (Ti₆₄), in a periodic cell of 11.71 by 11.71 Å at 120° (1.19 nm²) that is 27.5 Å high.", "dft": "Plane-wave PAW DFT in our DFT code, with a cutoff of 540 eV (around which the plane waves fade out), a 3×3 mesh of k-points centred on Γ, Gaussian smearing of 0.2 eV and a dipole correction. Each gas is one molecule in a box, at the same cutoff. Structures were converged on r²SCAN+rVV10's own forces, to 0.03 eV/Å unless a doubt says otherwise, by our optimiser, in which a learned potential only chooses the next point. Each energy is then a single point with a search for lower electronic states, magnetic ones included. That search keeps the metal's magnetic order.", "search": "Paths were searched with the potential PET-MAD (PET-MAD-S 1.6, learned from r²SCAN without spin), with D3(BJ) added. From 6 choices of reacting atoms it relaxed 224 poses with the bonds half made, tried to climb from 34 of them to saddles, and drove the bonds from 20 other starts, and found 24 paths, repeats included. The choices were of these sorts: over one Ti atom; with the molecule's Mo brought to a Ti atom bonded to nine Ti, and its Cl to a Ti atom bonded to nine Ti; with only the ligand brought to a Ti atom bonded to nine Ti. A second learned potential made 183 further searches for saddles and relaxed 200 poses of the adsorbed gas. The path that is given began as the second potential's proposal. 10 of the lowest paths were then tried in DFT. The record gives one that runs downhill from the gas if there is one, and otherwise the lowest, preferring those without side reactions. Each saddle has a negative curvature in DFT, and was followed down on both sides. A lower path, or another reaction altogether, may exist. Any barrier between the gas and the path's start wasn't searched for in DFT.", "zero_point_terms": "They are harmonic, from the vibrations of 7 atoms at and around the reacting bonds, with all the others held. Each is for r²SCAN+rVV10's own states, and needn't suit a method whose value is between others.", "warnings": "The optimiser's points go through the program's interface for dynamics, which can warn of a trajectory's energy whenever the search jumps to an unrelated structure. A real change of electronic state at a given structure shows against its single point, and is then listed as a doubt."}, "known_errors": ["This sort of step missed our check against measurements. Against 10 barriers from the gas to the dissociation of H₂, CH₄ and NH₃ on elemental metals, derived from experiments, r²SCAN+rVV10 was off by 0.34 eV on average (55% of their mean size), and too low in 9. Of 24 differences over 0.3 eV between those cases, r²SCAN+rVV10 had the right sign in 24, and was off by 0.26 eV (35%) on average. Most of the references are for a rigid face, where ours relaxes. That of H₂ on Ru is on the way in from the gas, where ours is a later saddle. No precursor was checked.", "In 97 random steps of this kind, searched with one potential, a second search with twice the tries found a path more than 0.1 eV lower, or one with no barrier, in 16, where barriers averaged 0.9 eV. Three slower ones hadn't ended, and neither search can find a mechanism that wasn't among its routes.", "On our structures, mostly of non-metals, VASP's single points repeated 133 of r²SCAN+rVV10's barriers to 0.008 eV on average (1% of their mean size), and 159 reaction energies to 0.012 eV (1%). A finer k-mesh moved such values by under 0.01 eV on average (under 1%), and by 0.17 eV at most.", "Energies are electronic ones, extrapolated to no smearing, with no zero-point, thermal or entropy terms and no spin–orbit coupling. They hold for this slab and coverage, and the slab's size wasn't varied for this case."], "doubts": ["Some of these results are doubtful; see the notes after them."], "reacting_bonds": {"site_and_mechanism": "with the molecule's Mo brought to a Ti atom bonded to nine Ti, and its Cl to a Ti atom bonded to nine Ti", "bonds_to_break": ["Mo65–Cl69"], "pairs_that_the_search_drew_together": ["Mo65–Ti57", "Cl69–Ti58"]}, "outcome": "One saddle was found on the path.", "values": [{"quantity": "barrier, for a later part of the step, with further reactions", "definition": "The energy of the saddle less that of the path's start. It isn't that of the equation as written, since other bonds have changed too (in the path's start, Ti53–O67, Ti55–O66, Ti56–Mo65, Ti56–O66, Ti56–O67, Ti57–O67, Ti60–Mo65, Ti60–O66 and 1 more formed, and Mo65–O66 and Mo65–O67 lengthened by over a fifth).", "eV": {"r²SCAN+rVV10": 0.23, "rev-vdW-DF2": 0.07, "RPBE": 0.03}, "agreement": "The slab's 2 methods with dispersion span 0.16 eV, or 70% of r²SCAN+rVV10's value.", "zero_point_term_to_add_eV": {"r²SCAN+rVV10": -0.01}}, {"quantity": "saddle's energy from the gas, for a later part of the step", "definition": "The energy of the saddle less that of the reactants apart. It's negative where the saddle lies below the gas's level.", "eV": {"r²SCAN+rVV10": -9.21, "rev-vdW-DF2": -9.25, "RPBE": -6.83}, "zero_point_term_to_add_eV": {"r²SCAN+rVV10": 0.01}}, {"quantity": "reverse barrier, for a part of the step, with further reactions", "definition": "The energy of the saddle less that of the path's end. It isn't that of the equation as written, since other bonds have changed too (in the path's end, Ti53–O67, Ti55–O66, Ti56–Mo65, Ti56–O66, Ti56–O67, Ti57–O67, Ti60–Mo65, Ti60–O66 and 1 more formed, and Mo65–O66 and Mo65–O67 lengthened by over a fifth).", "eV": {"r²SCAN+rVV10": 0.32, "rev-vdW-DF2": 0.23, "RPBE": 0.27}, "agreement": "The slab's 2 methods with dispersion span 0.09 eV, or 28% of r²SCAN+rVV10's value.", "zero_point_term_to_add_eV": {"r²SCAN+rVV10": 0.0}}, {"quantity": "reaction energy, with further reactions", "definition": "The energy of the path's end less that of the reactants apart. It's negative where the step releases energy. The product is the minimum in which this path ends, and may not be the lowest. It isn't that of the equation as written, since other bonds have changed too (in the path's end, Ti53–O67, Ti55–O66, Ti56–Mo65, Ti56–O66, Ti56–O67, Ti57–O67, Ti60–Mo65, Ti60–O66 and 1 more formed, and Mo65–O66 and Mo65–O67 lengthened by over a fifth).", "eV": {"r²SCAN+rVV10": -9.54, "rev-vdW-DF2": -9.48, "RPBE": -7.1}, "zero_point_term_to_add_eV": {"r²SCAN+rVV10": 0.01}}], "notes": ["In the potential, 12 of the 24 paths that were found reached the product with no saddle.", "No rate is given, since the barrier or the vibrations that were calculated don't support one.", "rev-vdW-DF2's values are less sure, since the program warned of the surface before the step, the path's start, the saddle and the path's end (unconfirmed state).", "In rev-vdW-DF2 the atoms' moments differ much from r²SCAN+rVV10's in the surface before the step, the path's start, the saddle and the path's end.", "In RPBE the atoms' moments differ much from r²SCAN+rVV10's in the surface before the step, the path's start, the saddle and the path's end."], "states": {"about": "All of these are r²SCAN+rVV10's, unless a key names another method. An atom's number is its place in the cell, and a bonded neighbour is any atom within about 1.3 times the sum of the covalent radii, which at a saddle can be a mere contact. Energies count from the surface before the step, with any arriving gas far away. An imaginary wavenumber is from DFT's curvature along a direction that the optimiser's model gave, so its size is a lower limit. Bader's charges are left out where their basins were doubtful, and on a slab with covalent bonds between like atoms, where their signs can mislead. Löwdin's are on another scale, and are too positive by the electrons that their orbitals miss, as their mean shows. Atoms' moments are Hirshfeld's. Where a molecule has no bound empty level, its LUMO is a state of its box. A d band's centre is taken from 10 eV below the Fermi level to 5 eV above. The dipole is the whole cell's, and is positive where its positive end is on top.", "in_order": [{"state": "the surface before the step", "is": "a minimum", "bonded_neighbours_Å": {"Ti57": "9 Ti at 2.77 to 2.93", "Ti58": "9 Ti at 2.77 to 2.93"}, "loewdin_charges_e": {"Ti57": 0.2, "Ti58": 0.2, "mean of all atoms": 0.18}, "moments_muB": {"cell": 0.58, "Ti57": -1.5, "Ti58": -1.5}, "work_function_eV": 4.06, "d_band_centres_from_the_fermi_level_eV": {"Ti57": 1.01, "Ti58": 1.0}, "cell's_moment_by_method_muB": {"r²SCAN+rVV10": 0.6, "rev-vdW-DF2": 13.9, "RPBE": 1.9}, "dipole_e_Å": 0.01}, {"state": "the arriving gas", "is": "a molecule of MoO₂Cl₂", "lengths_Å": {"Mo65–Cl69": 2.25}, "bonded_neighbours_Å": {"Mo65": "O66 1.68, O67 1.68, Cl69 2.25, Cl68 2.25", "Cl69": "Mo65 2.25"}, "bader_charges_e": {"Mo65": 2.46, "Cl69": -0.48}, "loewdin_charges_e": {"Mo65": 1.56, "Cl69": -0.27, "mean of all atoms": 0.04}, "homo_lumo_gap_eV": {"r²SCAN+rVV10": 4.18}}, {"state": "the path's start", "is": "a minimum", "energy_eV": -9.45, "lengths_Å": {"Mo65–Cl69": 2.76, "Mo65–Ti57": 2.34, "Cl69–Ti58": 2.68}, "bonded_neighbours_Å": {"Ti57": "O67 2.12, Mo65 2.34, Cl69 2.54, 9 Ti at 2.69 to 3.05", "Ti58": "Cl69 2.68, 9 Ti at 2.79 to 3.02", "Mo65": "O67 2.09, O66 2.11, Ti57 2.34, Ti60 2.53, Ti56 2.75, Ti61 3.13, Cl68 2.50, Cl69 2.76", "Cl69": "Ti62 2.54, Ti57 2.54, Ti58 2.68, Mo65 2.76"}, "loewdin_charges_e": {"Ti57": 0.33, "Ti58": 0.28, "Mo65": 0.43, "Cl69": -0.31, "mean of all atoms": 0.16}, "moments_muB": {"cell": 7.54, "Ti57": -0.17, "Ti58": -1.18, "Mo65": 0.37, "Cl69": -0.08}, "work_function_eV": 3.82, "dipole_e_Å": 0.18, "other_bonds_since_the_reactants": "Ti53–O67, Ti55–O66, Ti56–Mo65, Ti56–O66, Ti56–O67, Ti57–O67, Ti57–Cl69, Ti60–Mo65 and 6 more formed, and Mo65–O66 and Mo65–O67 lengthened by over a fifth"}, {"state": "the saddle", "is": "a saddle", "energy_eV": -9.21, "lengths_Å": {"Mo65–Cl69": 3.8, "Mo65–Ti57": 2.35, "Cl69–Ti58": 2.42}, "imaginary_wavenumber_per_cm": 94, "bonded_neighbours_Å": {"Ti57": "O67 2.06, Mo65 2.35, 9 Ti at 2.74 to 3.03", "Ti58": "Cl69 2.42, 9 Ti at 2.73 to 3.13", "Mo65": "O66 2.11, O67 2.13, Ti57 2.35, Ti60 2.47, Ti56 2.74, Ti61 3.10, Cl68 2.47", "Cl69": "Ti58 2.42, Ti62 2.46"}, "loewdin_charges_e": {"Ti57": 0.34, "Ti58": 0.24, "Mo65": 0.41, "Cl69": -0.35, "mean of all atoms": 0.16}, "moments_muB": {"cell": 8.21, "Ti57": -0.14, "Ti58": -0.74, "Mo65": 0.25, "Cl69": -0.07}, "work_function_eV": 3.83, "dipole_e_Å": 0.17, "other_bonds_since_the_reactants": "Ti53–O67, Ti55–O66, Ti56–Mo65, Ti56–O66, Ti56–O67, Ti57–O67, Ti60–Mo65, Ti60–O66 and 5 more formed, and Mo65–O66 and Mo65–O67 lengthened by over a fifth"}, {"state": "the path's end", "is": "a minimum", "energy_eV": -9.54, "lengths_Å": {"Mo65–Cl69": 4.65, "Mo65–Ti57": 2.36, "Cl69–Ti58": 2.5}, "bonded_neighbours_Å": {"Ti57": "O67 2.08, Mo65 2.36, 9 Ti at 2.68 to 3.01", "Ti58": "Cl69 2.50, 9 Ti at 2.78 to 2.98", "Mo65": "O67 2.11, O66 2.22, Ti57 2.36, Ti60 2.42, Ti56 2.75, Ti61 2.97, Cl68 2.48", "Cl69": "Ti58 2.50, Ti63 2.50, Ti62 2.52"}, "loewdin_charges_e": {"Ti57": 0.24, "Ti58": 0.29, "Mo65": 0.36, "Cl69": -0.33, "mean of all atoms": 0.16}, "moments_muB": {"cell": 8.03, "Ti57": -0.14, "Ti58": -0.87, "Mo65": 0.29, "Cl69": -0.12}, "work_function_eV": 3.9, "dipole_e_Å": 0.13, "other_bonds_since_the_reactants": "Ti53–O67, Ti55–O66, Ti56–Mo65, Ti56–O66, Ti56–O67, Ti57–O67, Ti60–Mo65, Ti60–O66 and 6 more formed, and Mo65–O66 and Mo65–O67 lengthened by over a fifth"}]}, "structures": {"about": "Positions in Å of the reacting groups and the atoms that hold them, with the vacuum along +z. The slab is periodic in its plane, so two bonded atoms may be printed a cell apart. The minima and saddles are r²SCAN+rVV10's.", "the path's start": "Ti53 4.38 0.80 13.07; Ti55 7.35 -4.13 13.15; Ti56 5.89 -1.68 13.14; Ti57 7.21 0.85 12.81; Ti58 5.80 3.40 13.05; Ti60 8.79 -1.75 12.82; Ti61 10.14 0.79 13.05; Ti62 8.83 3.37 12.99; Ti63 7.34 5.96 12.89; Ti64 11.68 -1.66 13.03; Mo65 7.76 -0.41 14.70; O66 7.45 -2.43 14.17; O67 5.79 0.03 14.15; Cl68 10.20 -0.84 15.01; Cl69 7.47 2.33 14.86", "the saddle": "Ti53 4.44 0.83 13.08; Ti55 7.33 -4.12 13.12; Ti56 5.91 -1.62 13.18; Ti57 7.30 0.87 12.86; Ti58 5.72 3.43 12.92; Ti60 8.81 -1.75 12.82; Ti61 10.17 0.78 13.06; Ti62 8.85 3.33 13.01; Ti63 7.34 5.93 12.99; Ti64 11.72 -1.71 13.00; Mo65 7.87 -0.46 14.71; O66 7.43 -2.45 14.17; O67 5.89 0.14 14.17; Cl68 10.28 -0.92 14.99; Cl69 7.20 3.28 14.83", "the path's end": "Ti53 4.45 0.84 13.05; Ti55 7.33 -4.13 13.16; Ti56 5.91 -1.63 13.22; Ti57 7.29 0.85 12.70; Ti58 5.82 3.41 13.03; Ti60 8.80 -1.76 12.88; Ti61 10.12 0.80 13.06; Ti62 8.74 3.24 13.09; Ti63 7.37 5.91 13.00; Ti64 11.72 -1.69 12.98; Mo65 7.89 -0.36 14.64; O66 7.40 -2.47 14.19; O67 5.92 0.16 14.11; Cl68 10.29 -0.89 14.97; Cl69 7.28 4.25 14.87"}, "notes_on_the_results": {"doubts": ["This slab's lowest state is magnetic in r²SCAN+rVV10, and more weakly so in RPBE, which wasn't checked against a measurement.", "Off the path, the search met a minimum at -9.49 eV in r²SCAN+rVV10, in which bonds have already changed (Ti53–Mo65, Ti53–O67, Ti54–O67, Ti56–Mo65, Ti57–O66, Ti58–Mo65, Ti58–O66, Ti58–O67 and 1 more formed, and Mo65–O66 and Mo65–O67 lengthened by over a fifth). So there may be an easier way, and no value counts from it.", "At the path's start Mo65–Cl69 parted already. No saddle was located for that, and one may lie higher.", "By the path's start, Ti53–O67, Ti55–O66, Ti56–Mo65, Ti56–O66, Ti56–O67, Ti57–O67, Ti60–Mo65, Ti60–O66 and 1 more formed, and Mo65–O66 and Mo65–O67 lengthened by over a fifth too. The equation doesn't show that, and the energies include it.", "An adsorbate that quenches this slab's large moments in r²SCAN+rVV10 pays for that, so it may bind too weakly there."]}, "run_times": ["search for the step's paths with the learned potential PET-MAD and D3(BJ) (69 atoms): 894 s on 16 vCPUs (AMD EPYC).", "first guesses at the step's saddles with the learned potential PET-MAD and D3(BJ) (69 atoms): 207 s on 16 vCPUs (AMD EPYC).", "searches for saddles and their ends with a learned potential, and not DFT, 3 runs (69 atoms): 19 to 38 s each on one shared H100.", "turning groups about their bonds, with no energies: 1 s on 4 vCPUs (AMD EPYC).", "relaxations with a learned potential, and not DFT, 2 runs (69 atoms): 39 to 52 s each on one shared H100.", "checks of the proposed structures with the learned potential PET-MAD and D3(BJ), 2 runs (69 atoms): 13 to 62 s each on 8 vCPUs (AMD EPYC).", "r²SCAN+rVV10 relaxation in our DFT code, with the learned potential PET-MAD choosing the steps, 9 runs (64 to 69 atoms): 471 to 2,577 s each on 32 vCPUs (AMD EPYC, AMD EPYC 9755, Intel Xeon).", "r²SCAN+rVV10 single point in our DFT code, with a search for lower electronic states, 12 runs (64 to 69 atoms): 323 to 4,703 s each on 32 vCPUs (AMD EPYC, AMD EPYC 9755, Intel Xeon).", "r²SCAN+rVV10 relaxation of a molecule in our DFT code, with the learned potential PET-MAD choosing the steps (5 atoms): 17 s on 8 vCPUs (AMD EPYC).", "r²SCAN+rVV10 single point of a molecule in our DFT code, with a search for lower electronic states (5 atoms): 25 s on 8 vCPUs (AMD EPYC).", "r²SCAN+rVV10 search for saddles and their ends in our DFT code, with the learned potential PET-MAD choosing the steps (69 atoms): 13,448 s on 32 vCPUs (AMD EPYC).", "search for the lowest product with the learned potential PET-MAD and D3(BJ) (69 atoms): 333 s on 16 vCPUs (AMD EPYC).", "rev-vdW-DF2 single point of a molecule in our DFT code, with a search for lower electronic states (5 atoms): 18 s on 8 vCPUs (AMD EPYC).", "RPBE single point of a molecule in our DFT code, with a search for lower electronic states (5 atoms): 9 s on 8 vCPUs (AMD EPYC).", "rev-vdW-DF2 single point in our DFT code, with a search for lower electronic states, 2 runs (64 to 69 atoms): 1,171 to 3,151 s each on 32 vCPUs (AMD EPYC, Intel Xeon).", "RPBE single point in our DFT code, with a search for lower electronic states, 2 runs (64 to 69 atoms): 311 to 416 s each on 32 vCPUs (Intel Xeon).", "rev-vdW-DF2 single points on 3 structures in our DFT code, with a search for lower electronic states (69 atoms): 4,622 s on 32 vCPUs (AMD EPYC 9755).", "RPBE single points on 3 structures in our DFT code, with a search for lower electronic states (69 atoms): 2,263 s on 32 vCPUs (AMD EPYC).", "r²SCAN+rVV10 force constants by finite differences in our DFT code, 5 runs (64 to 69 atoms): 1,025 to 5,356 s each on 32 vCPUs (AMD EPYC, AMD EPYC 9755, Intel Xeon).", "r²SCAN+rVV10 force constants by finite differences in our DFT code (5 atoms): 70 s on 8 vCPUs (AMD EPYC)."]}